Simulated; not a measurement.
{"formula": "Cs3ZnH5", "space_group": "I4/mcm", "property": "point defect", "of": {"defect": "interstitial Zn"}, "method": {"name": "DD-RSH-CAM supercell at one k-point, with the atoms held where r²SCAN left them after a search in PBEsol, and corrected for its size", "program": "VASP 6.6.1, with our DFT code for the band gap and the permittivities, and pydefect 0.10.1 for the correction"}, "notes": ["Charges from +2 to −2 were calculated, in a supercell of 72 atoms whose images lie 11.7 Å apart. There, at one mean-value k-point, away from Γ, VASP relaxed 13 defect structures with PBEsol, and then, with r²SCAN, the best at each charge that the defect held. A relaxation stops, often at its first step in the second functional, once it is predicted to gain under 4 meV more in the first or 8 meV in the second, and that gain is counted. One that runs out of steps may have up to 50 meV left. The size correction (after Kumagai and Oba) uses a static permittivity of 8.0 to 8.6 by axis.", "VASP then ran DD-RSH-CAM on four of the defect's structures and on the perfect cell, with the atoms held. Those are the states that were stable in r²SCAN or might become so, and the hybrid hasn't tested any other charge. The valence-band top is the perfect cell's highest level, moved by r²SCAN's step from its k-point to the true top, and the gap of 5.1 eV is DD-RSH-CAM's by our DFT code. DD-RSH-CAM's share of exact exchange falls from 100% at short range to 32% at long range, which is the inverse of the crystal's electronic permittivity, and is half way between at 0.4 Å.", "Each charge's spin was chosen at a k-point that splits degenerate levels, and in PBEsol unless another came close there, so a higher one may be the true one. Only its likeliest places were calculated, so a lower one may have been missed. Only the nearest neighbours are listed, so longer bonds may be left out.", "The remaining notes are on the crystal's structure and ground state.", "The gap in r²SCAN is typically 20 to 30% too narrow, by our tests."], "caution": "Some of these results are doubtful; see the notes after them.", "structure": {"cell": {"a": 8.246, "c": 12.206}, "sites": [["Cs", "4a", 0, 0, 0.25], ["Cs", "8h", 0.1781, 0.6781, 0], ["Zn", "4b", 0, 0.5, 0.25], ["H", "4c", 0, 0, 0], ["H", "16l", 0.1149, 0.6149, 0.3297]], "relaxed_in": "r²SCAN", "starting_structure": "a calculated one from the Materials Project"}, "values": {"host_band_gap_eV": 5.11, "stable_charges": null, "transition_levels": [{"charges": "+2/0", "above_valence_band_eV": null, "below_conduction_band_eV": null}, {"charges": "0/-1", "above_valence_band_eV": null, "below_conduction_band_eV": null}, {"charges": "-1/-2", "above_valence_band_eV": null, "below_conduction_band_eV": null}]}, "ground_state": {"method": "r²SCAN", "program": "our DFT code", "energy_above_hull_meV_per_atom": 0, "magnetic_order": "none"}, "notes_on_the_results": {"notes": ["As the Fermi level rises through the gap, the defect's charge seems to go from +2 to 0, then −1, then −2. (+2/0) isn't settled: at a charge of +1, the search for a trapped electron found only one that has at most a quarter of its orbital on any one atom, and whose depth this method can't give. Whatever that state's energy, the charges +2 and 0 cross 3.13 eV above the valence-band top and 1.98 eV below the conduction-band bottom. The charge of 0 may not be stable at all, since the state at a charge of +1 may lie lower. (0/−1) isn't settled, and came out 4.50 eV above the valence-band top and 0.60 eV below the conduction-band bottom. (−1/−2) isn't settled, and came out 5.01 eV above the valence-band top and 0.09 eV below the conduction-band bottom.", "Counting from the valence-band top, the study from r²SCAN's energies, in HSE06's gap of 3.7 eV, has (+2/0) unsettled at 2.13 eV; (0/−1) at 3.24 eV. That puts (0/−1) 0.47 eV below HSE06's conduction-band bottom.", "At a charge of +2, it has 4 H at 1.60 to 1.75 Å, and one H atom has moved 1.9 Å towards it. At a charge of 0, it has 2 H at 1.97 to 2.26 Å, and 3 H atoms have moved 0.8 to 0.9 Å off their sites. At a charge of −1, with one unpaired electron and 46% of the atoms' spin on one Zn, it has 2 H at 1.97 to 2.21 Å, and 2 H atoms have moved 1.5 to 1.7 Å away from it. At a charge of −2, with two unpaired electrons and 39% of the atoms' spin on one Zn, it has 1 H at 1.91 Å, and 2 H atoms have moved 1.6 to 1.8 Å away from it.", "That near the conduction-band bottom, and at so high a charge, (−1/−2) may not lie in the gap at all, given the error of the correction for the cell's size."], "on_the_method": {"known_error": "This sort of defect wasn't checked systematically, but donors' levels deeper than 0.1 eV were 0.4 eV from measured ones on average, and anion vacancies' 0.2 eV."}}, "run_times": {"this_property": ["Our DFT code, r²SCAN DFPT permittivity and Born charges with their ground state (18 atoms, 3×3×3 k-mesh, further k-points of its own for the field's response): 13 s on 16 vCPUs (AMD EPYC).", "Our DFT code, RPA@r²SCAN dielectric matrix at one q-point with its ground state (18 atoms, 1 k-point, 1,731 empty bands, 150 eV screening cutoff): 29 s on 16 vCPUs (AMD EPYC).", "Our DFT code, DD-RSH-CAM single point (18 atoms, 16 k-points): 35 s on 16 vCPUs (AMD EPYC).", "Our DFT code, r²SCAN single point (18 atoms, 3×3×3 k-mesh): 7 s on 4 vCPUs (AMD EPYC).", "Our DFT code, HSE06 single point (18 atoms, 16 k-points): 36 s on 16 vCPUs (AMD EPYC).", "Our DFT code, r²SCAN single point with band energies (18 atoms, 75 k-points, bands at 4 k-points): 10 s on 4 vCPUs (AMD EPYC).", "Our DFT code, r²SCAN DFPT Γ-point phonons, permittivity and Born charges with their ground state (18 atoms, 3×3×3 k-mesh, further k-points of its own for the field's response): 28 s on 16 vCPUs (AMD EPYC).", "pydefect, finite-size charge corrections, 25 runs: 2 to 4 s each on 4 vCPUs, summing to 61 s.", "Its runs, timed or not, include those on the perfect crystal, and the semilocal search for the defect's structures."]}}